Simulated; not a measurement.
{"formula": "Y3Ir2Ge4", "space_group": "C2/m", "property": "optical response and colour of a metal", "method": {"name": "r²SCAN", "program": "dft", "known_error": "In our tests on 21 metals, its reflectance near 633 nm missed the measured one by 4 percentage points in the median, but by 19 to 28 in copper, TiN and AuAl₂, and in an earlier test by 38 in VN."}, "notes": ["The spectrum is that of independent particles, without local fields or spin–orbit coupling. The free electrons' damping isn't calculated, but taken as 0.1 eV. The transitions between bands are smeared by 0.1 eV, and their lifetimes, which would smooth peaks and dips, are left out.", "A reflectance is a flat surface's at normal incidence, and the colour is that of its mirror reflection in daylight. They and ε are means over polarisations. The film is free-standing and has that mean ε, and the sunlight is AM1.5G. The sphere is far smaller than the wavelength, and a value for a range is a mean over photon energy. The dip is the lowest clear local minimum from 390 to 750 nm, and its place is only rough.", "The lowest plasmon is taken as the first energy at which ε₁ rises through zero with an ε₂ under 2, or under 5 if that zero is sharp. The strongest peak of energy loss can lie far higher. Over 8 eV ε₁ often grazes zero, so the plasmon can be many eV wide, and another zero could have counted. Its energy hasn't been tested against measurement."], "structure": {"cell": {"a": 10.545, "b": 4.42, "c": 8.143, "beta": 108.72}, "sites": [["Y", "2a", 0, 0, 0], ["Y", "4i", 0.3204, 0, 0.3545], ["Ir", "4i", 0.4295, 0, 0.7471], ["Ge", "4i", 0.0468, 0, 0.3803], ["Ge", "4i", 0.3116, 0, 0.9726]], "relaxed_in": "r²SCAN", "starting_structure": "a calculated one from the Alexandria database"}, "values": {"unscreened_plasma_energy_of_free_electrons_eV": 2.72, "least_unscreened_plasma_energy_over_polarisations_eV": 2.06, "polarisation_of_plasmon_and_onset": "in the direction in which the crystal conducts best", "lowest_plasmon_eV": 15.7, "interband_onset_eV": null, "reflectance_percent": {"450 nm": 45, "550 nm": 48, "633 nm": 48, "650 nm": 48}, "permittivity_at_633_nm": {"ε1": 6.1, "ε2": 18}, "dip_in_reflectance": {"wavelength_nm": 410, "reflectance_percent": 41}, "interband_ε2": {"0.5 eV": 37, "0.75 eV": 41, "1 eV": 32, "1.25 eV": 26, "1.5 eV": 19, "2 eV": 18, "3 eV": 12, "5 eV": 11}, "colour_CIELAB": {"L*": 75, "a*": -1, "b*": 3, "C*": 4}, "sunlight_absorbed_by_an_opaque_piece_percent": 49, "daylight_through_a_10_nm_film_percent": 25, "width_of_hyperbolic_range_eV": 0.0, "absorption_of_a_small_sphere_in_water_um2_per_um3": {"400 to 700 nm": 14, "700 to 1350 nm": 5.6}, "mean_interband_ε2_from_800_to_2500_nm": 31}, "ground_state": {"method": "r²SCAN", "program": "dft", "energy_above_hull_meV_per_atom": 78, "magnetic_order": "none"}, "notes_on_the_results": {"notes": ["The free electrons' plasma energy is 2.72 eV (3.2 at 3° from a, 2.8 along b and 2.1 nearly perpendicular to the ab plane). The plasmon is given for light polarised in the direction in which the crystal conducts best. That polarisation's ε₁ first rises through zero at 0.45 eV, but with an ε₂ of 41 that is too damped to count as a plasmon. The lowest zero that is sharp, or has little loss, is the plasmon at 15.70 eV.", "Up to 8 eV, the mean ε₂ of the transitions between bands has a local peak of 42 at 0.7 eV. For light polarised in the direction in which the crystal conducts best, the ε₂ of the transitions between bands is already over 1 at 0.3 eV, the lowest energy that is looked at, so no onset is given. A clear window, in which it stays under 1 just above the plasmon, is looked for only where the plasmon lies under 5 eV.", "At 633 nm, depending on the polarisation, the reflectance runs from 45 to 52%, a contrast of 7 points.", "The absorption of a small sphere of it in water has no strong, clear peak between 0.5 and 5 eV, but rises to 46 μm² per μm³ by 5 eV. The sphere's plasmon needs ε₁ near −3.5 and a small ε₂.", "From 4.28 eV to 5.32 eV, ε₁ is negative for one polarisation and positive for another, and that is the widest of several such stretches. But to count as hyperbolic it has to be larger in size than ε₂ in both, and no such range is 0.05 eV wide. Within that stretch it comes nearest at 4.68 eV, where ε is −1.8 + 11i at 8° from c and 1.1 + 9.4i nearly perpendicular to the bc plane."]}, "run_times": {"this_property": ["r²SCAN single point with independent-particle optics (9 atoms, 384 k-points, 139 bands, k·p interpolation between the k-points): 2.0 min on 16 vCPUs (Intel Xeon)."]}}